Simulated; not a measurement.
{"formula": "YCu3Mn4O12", "space_group": "Im-3", "property": "electric field gradients and quadrupole couplings", "method": {"name": "r²SCAN+U (U = 3 eV on Cu and 1.7 eV on Mn)", "program": "dft", "known_error": "In our tests on 74 crystals, none a known magnet or with a U, 83 quadrupole couplings lay typically 10% from the measured ones, but small ones can be far off, and in four salts with nearly degenerate d orbitals Fe's Mössbauer splittings were mostly 1.6 to 3 times too large."}, "notes": ["The gradients are for atoms at rest. Vzz is the tensor's principal value of largest size. A coupling is the size of eQVzz/h, for the isotope's tabulated quadrupole moment Q (Stone, IAEA, INDC(NDS)-0833, 2021).", "The gradients are those of the magnetic state, whose order, uneven filling of the orbitals or slight distortion can give a site a gradient or an asymmetry that the structure's symmetry forbids. Where it makes a site's atoms differ, the largest is given. An NQR line leaves out the hyperfine field of that order, which would split it.", "The remaining notes are on the crystal's structure and ground state.", "r²SCAN+U can choose the wrong magnetic order, or give one to a crystal that really has none."], "caution": "Some of these results are doubtful; see the notes after them.", "structure": {"cell": {"a": 7.259}, "sites": [["Y", "2a", 0, 0, 0], ["Cu", "6b", 0, 0.5, 0.5], ["Mn", "8c", 0.25, 0.25, 0.25], ["O", "24g", 0, 0.1782, 0.2973]], "relaxed_in": "r²SCAN+U (U = 3 eV on Cu and 1.7 eV on Mn)", "starting_structure": "a calculated one from the Materials Project"}, "values": {"sites": {"Y": {"Vzz_1e21_V_per_m2": 0.0}, "Cu": {"Vzz_1e21_V_per_m2": -9.28, "asymmetry": 0.28, "Vzz_axis": "along ⟨100⟩", "isotope": "63Cu", "quadrupole_coupling_size_MHz": 49.4, "highest_NQR_line_MHz": 25.0}, "Mn": {"Vzz_1e21_V_per_m2": -1.27, "asymmetry": 0.0, "isotope": "55Mn", "quadrupole_coupling_size_MHz": 10.1, "highest_NQR_line_MHz": 3.03}, "O": {"Vzz_1e21_V_per_m2": -7.93, "asymmetry": 0.89, "isotope": "17O", "quadrupole_coupling_size_MHz": 4.91, "highest_NQR_line_MHz": 1.32}}}, "ground_state": {"method": "r²SCAN+U", "program": "dft", "energy_above_hull_meV_per_atom": 5, "magnetic_order": "ferrimagnetic"}, "notes_on_the_results": {"notes": ["By Löwdin's projections, Cu's d orbitals hold 9.30 electrons, and dxy + dx²−y² − (dxz + dyz)/2 − dz² is −0.61, with z along the axis of Vzz. These counts move charge from anions to cations, so they compare only between sites with like neighbours, and to about 0.03 electron. A positive imbalance makes Vzz more positive, but uneven p orbitals, which aren't counted, often outweigh it.", "At Mn and O, a coarser mesh of k-points may change the gradient by up to a quarter, or by 0.04 × 10²¹ V/m² where it is small.", "Where the asymmetry is near 1, Vzz's sign and axis say little.", "The remaining notes are on the crystal's structure and ground state.", "The crystal's relaxation began in space group Immm with 20 atoms in the primitive cell, and ended within 0.03 Å of the higher symmetry of space group Im-3.", "The electrons with a U may settle in several states, and this is the lowest that a search found in this cell.", "The ground state's Fermi level lies about 0.6 eV above a gap of about 0.4 eV, with 1 electron between them for every 20 atoms.", "The crystal comes out as a metal with its U, which suits insulators: a U favours moments, and an order of charges or orbitals that would open a gap can be missed."]}, "run_times": {"this_property": ["r²SCAN+U single point with electric field gradients, 2 runs (20 atoms, spin-polarised): 51 s (500 k-points) and 88 s (10×10×10 k-mesh) on 16 vCPUs (AMD EPYC).", "r²SCAN+U single point (20 atoms, 500 k-points, spin-polarised): 63 s on 16 vCPUs (AMD EPYC).", "Together these used 54 vCPU-minutes."]}}